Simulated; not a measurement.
{"formula": "MgAg6Al2", "space_group": "P4_2/mnm", "property": "electric field gradients and quadrupole couplings", "method": {"name": "r²SCAN", "program": "dft", "known_error": "In our tests on 74 crystals, 83 quadrupole couplings of various elements lay typically 10% from the measured ones, and within 25% four times in five, though small ones can be far off."}, "caution": "Some of these results are doubtful; see the notes after them.", "values": {"sites": null}, "structure": {"cell": {"a": 8.4, "c": 4.287}, "sites": [["Mg", "2a", 0, 0, 0], ["Ag", "4f", 0.3531, 0.3531, 0], ["Ag", "8i", 0.0156, 0.3285, 0], ["Al", "4g", 0.3102, 0.6898, 0]], "relaxed_in": "r²SCAN", "starting_structure": "a calculated one from the Alexandria database"}, "ground_state": {"method": "r²SCAN", "program": "dft", "energy_above_hull_meV_per_atom": 31, "magnetic_order": "none"}, "notes_on_the_results": {"notes": ["The gradients are for atoms at rest. Vzz is the tensor's principal value of largest size, in 10²¹ V/m², and η its asymmetry. C_Q is the size of eQVzz/h, for ²⁷Al, which has spin 5/2 and Q = +146.6 mb (Stone, IAEA, INDC(NDS)-0833, 2021). A site's number counts its element's sites in the structure's order. None is given as a value, since a gradient at Al didn't settle.", "The gradient at Al didn't settle, since its Vzz of about +0.07 changes by 0.07 on a coarser mesh of k-points.", "Vzz at other sites: Mg +0.18, Ag1 −1.71, Ag2 +2.94.", "At another element's site that isn't called unsure, a coarser mesh of k-points may change the gradient by up to a quarter, or by 0.04 × 10²¹ V/m² where it is small."]}, "run_times": {"this_property": ["r²SCAN single point with electric field gradients (18 atoms, 648 k-points): 18 s on 16 vCPUs (Intel Xeon).", "r²SCAN single point with electric field gradients (18 atoms, 300 k-points): 36 s on 4 vCPUs (Intel Xeon).", "Together these used 7.2 vCPU-minutes."]}}